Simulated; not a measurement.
{"formula": "Ba2IrZn2", "space_group": "C2/m", "property": "relaxed structure and formation energy", "method": {"name": "r²SCAN", "program": "our DFT code", "known_error": "On alloys and other crystals with few anions or none in our tests, it missed measured formation enthalpies by 0.05 eV per atom and volumes by 1.5% on average. Its competing phases and elements may have used any of our builds. Put on one zero, their energies agreed within 0.13 meV per atom in nine of ten, but about one magnetic run in fifty ended in another state."}, "notes": ["The values with spin–orbit coupling rest on a further run, with no atom moved. All the others leave it out. In our tests on six compounds, our DFT code and VASP differed by 0.01 eV per atom on average in the coupling's effect on the formation energy.", "The hull is built from a list of measured and predicted phases of these elements, in the same method. Most of those were relaxed by a learned potential and then loosely by DFT, which in a few left the potential's cell as it was.", "In our tests the cohesive energies of 22 transition metals missed by 0.4 eV per atom on average, and a compound carries its elements' errors in proportion.", "The states at the Fermi level are averaged over about 0.1 eV.", "A label such as Ba1 counts that element's sites, in the structure's order.", "The formation energy is relative to bcc Ba, fcc Ir and hcp Zn.", "Our list of phases has no other structure of this formula, so none was compared."], "values": {"formation_energy_eV_per_atom": -0.274, "energy_above_hull_meV_per_atom": 61, "cohesive_energy_eV_per_atom": 3.1, "band_gap_eV": 0.0, "states_at_fermi_level_per_eV_per_atom": 0.52, "unenhanced_sommerfeld_coefficient_mJ_per_K2_per_mol_of_atoms": 1.23, "density_g_per_cm3": 6.7, "volume_Å3_per_atom": 29.62, "magnetic_order": "none", "formation_energy_with_spin_orbit_eV_per_atom": -0.26, "band_gap_with_spin_orbit_eV": 0.0, "states_at_fermi_level_with_spin_orbit_per_eV_per_atom": 0.53, "dimensions_of_bonding": 3, "is_polar": false, "nearest_neighbours_Å": {"Ir–Zn": 2.46, "Ba–Ir": 3.21}, "neighbours": {"Ba1": "2 Ir at 3.21 Å and 6 Zn at 3.22 to 3.73 Å", "Ba2": "4 Ir (2 at 3.35, 1 at 3.55 and 1 at 3.73 Å) and 7 Zn at 3.39 to 3.51 Å", "Ir": "3 Zn (1 at 2.46 and 2 at 2.55 Å) and 6 Ba at 3.21 to 3.73 Å", "Zn1": "2 Ir at 2.55 Å (115° apart), 1 Zn at 2.84 Å and 6 Ba at 3.22 to 3.51 Å", "Zn2": "1 Ir at 2.46 Å, 7 Ba at 3.36 to 3.73 Å and 1 Zn at 3.71 Å"}, "lowest_mixture_of_other_formulas": [{"formula": "BaIrZn3", "space_group": "Imma", "share_of_atoms": 0.571, "formation_energy_eV_per_atom": -0.393, "structure_is_from": "OQMD"}, {"formula": "Ba2IrZn", "space_group": "R3m", "share_of_atoms": 0.229, "formation_energy_eV_per_atom": -0.323, "structure_is_from": "OQMD"}, {"formula": "Ba6Ir", "space_group": "Pnma", "share_of_atoms": 0.2, "formation_energy_eV_per_atom": -0.181, "structure_is_from": "Alexandria"}], "energy_above_that_mixture_meV_per_atom": 61}, "structure": {"cell": {"a": 12.259, "b": 4.289, "c": 12.332, "beta": 114}, "sites": [["Ba", "4i", 0.0889, 0, 0.383], ["Ba", "4i", 0.2974, 0, 0.8743], ["Ir", "4i", 0.4298, 0, 0.189], ["Zn", "4i", 0.034, 0, 0.903], ["Zn", "4i", 0.3683, 0, 0.3556]], "relaxed_in": "r²SCAN", "before_relaxation": {"source": "a calculated one from the Alexandria database", "space_group": "C2/m", "cell": {"a": 12.333, "b": 4.346, "c": 12.448, "beta": 114.25}, "sites": [["Ba", "4i", 0.0898, 0, 0.383], ["Ba", "4i", 0.297, 0, 0.8739], ["Ir", "4i", 0.4312, 0, 0.1895], ["Zn", "4i", 0.0337, 0, 0.9039], ["Zn", "4i", 0.369, 0, 0.357]]}}, "notes_on_the_results": {"notes": ["DFT reaches this structure both by itself and after a learned potential has taken the relaxation's first steps. No distortion of lower symmetry was looked for, except any that an order of spins or orbitals brings, so the crystal may be unstable against one.", "No lower state came from starting with parallel spins."]}, "run_times": {"relaxation_and_ground_state": ["The learned potential PET-MAD, first guess at the structure, which DFT may not use (10 atoms): 14 s on 4 vCPUs (AMD EPYC).", "Our DFT code, r²SCAN single point, 3 runs (10 atoms): from 14 s (135 k-points, light settings) to 31 s (36 k-points, spin-polarised) on 4 vCPUs (AMD EPYC), summing to 68 s.", "Our DFT code, r²SCAN single point, 3 runs (10 atoms): from 10 s (135 k-points, spin-polarised, light settings) to 16 s (320 k-points) on 16 vCPUs (AMD EPYC), summing to 38 s.", "Our DFT code, r²SCAN relaxation, 2 runs (10 atoms): 9 s (48 k-points, 5 steps) and 13 s (180 k-points, 6 steps) on 16 vCPUs (AMD EPYC).", "Our DFT code, r²SCAN single point with band energies (10 atoms, 180 k-points, bands at 236 k-points): 13 s on 16 vCPUs (AMD EPYC).", "Our DFT code, r²SCAN single point with density of states (10 atoms, 100 k-points, 800-point k-mesh for the density of states): 14 s on 16 vCPUs (AMD EPYC).", "Our DFT code, r²SCAN+SOC single point with density of states (10 atoms, 100 k-points, 800-point k-mesh for the density of states): 63 s on 16 vCPUs (AMD EPYC).", "Together these used 45 vCPU-minutes."]}}